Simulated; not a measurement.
{"series": "Wet etching of SiH₂(GeH₃)–GeH₃, with 6 further water molecules", "what_changes": "the etchant", "about": "These values are gathered from the members' own records, and the series may have further members that aren't given here. A pair of members is compared in the methods that have both. The methods disagree on it if two put it in opposite orders, each by more than any stated margin, and it's otherwise too close to tell if one is within that margin. Signs are counted likewise. A percentage is null where the mean size is within the margin. Agreement between methods doesn't show that they're right.", "quantities": [{"quantity": "the free-energy barrier at 25 °C, in kJ/mol, as the largest rise from the separate reactants, their complex or an intermediate", "methods_and_checks": ["Each cluster is a free molecule, whose name gives the bond that breaks after a dash, or as atoms 1 and 2 of its SMILES, and one step's rate isn't a film's etch rate. The functionals' values are def2-TZVPD single points by PySCF 2.15.1, in SMD water unless another continuum is named, on B3LYP-D4's structures, which a learned potential proposed, and with B3LYP-D4's vibrations. Any CCSD(T) is Psi4 1.11's DLPNO, with MP2's correction to the basis limit and ωB97M-V's solvation. The separate reactants are the cluster alone, and the etchant with its waters, each at 1 mol/L but for water, which is pure. Every method's barrier is along the path whose top is the lowest found by ωB97M-V, though it may start from a minimum beside that path, and every method's highest free energy is on that same path, which needn't be the lowest by the other methods. These calculations missed their check against measurements. ωB97M-V's barriers are 13 kJ/mol (17%) off on average for molecules in water, and order 49 of 53 clearly different pairs rightly, but its differences are about as far off as the measured ones are large. Against films' etch rates it's 27 kJ/mol (30%) off for Si, Ge and their compounds, and 44 (54%) too low for metals' oxides. It orders only 24 of 35 clear pairs of films rightly, and wrongly makes nitride faster than silica in dilute HF, and Ge slower than Si in H₂O₂.", {"for": ["OH⁻"], "about": "Water's own path also runs in such a bath, so a barrier above water's doesn't mean that this etchant slows the step."}, {"for": ["H₂O₂, as an oxidant", "HO₂⁻, as an oxidant"], "about": "In our oxidations by peroxides, ωB97M-V is on average 14 kJ/mol (about 12% of the barrier) above CCSD(T) at 100 highest saddles whose O–O is over 1.7 Å, by up to 49, but on average level with it at 292 shorter ones. So a barrier with a long O–O is probably too high, and its choice between two mechanisms with unlike O–O lengths is unreliable."}, {"for": ["H₂O₂, as an oxidant", "HO₂⁻, as an oxidant"], "about": "The products' complex is the lowest oxidised form that was found, which may lie further steps beyond the last saddle."}], "members": [{"member": "water", "note": "Associative.", "ωB97M-V": 102.1, "PBE0-D3(BJ)": 100.3, "r²SCAN-D4": 97.3, "LC-ωPBE-D3(BJ)": 115.4, "ωB97M-V in C-PCM": 112.9}, {"member": "OH⁻", "note": "Associative.", "ωB97M-V": 61.6, "PBE0-D3(BJ)": 62.4, "r²SCAN-D4": 58.4, "LC-ωPBE-D3(BJ)": 79.6, "ωB97M-V in C-PCM": 50.3}, {"member": "HF", "note": "Associative. Its record lists a doubt.", "ωB97M-V": 87.2, "PBE0-D3(BJ)": 98.3, "r²SCAN-D4": 90.8, "LC-ωPBE-D3(BJ)": 110.6, "ωB97M-V in C-PCM": 103.1}, {"member": "F⁻", "note": "Associative.", "ωB97M-V": 92.6, "PBE0-D3(BJ)": 98.4, "r²SCAN-D4": 90.1, "LC-ωPBE-D3(BJ)": 114.2, "ωB97M-V in C-PCM": 74.5}, {"member": "HF₂⁻", "note": "Associative. Its record lists a doubt.", "ωB97M-V": 86.7, "PBE0-D3(BJ)": 93.5, "r²SCAN-D4": 90.2, "LC-ωPBE-D3(BJ)": 106.0, "ωB97M-V in C-PCM": 92.0}, {"member": "H₂O₂, as an oxidant", "note": "Oxidation in several steps. Its record lists a doubt.", "ωB97M-V": 124.8, "PBE0-D3(BJ)": 109.0, "r²SCAN-D4": 77.9, "LC-ωPBE-D3(BJ)": 144.2, "ωB97M-V in C-PCM": 130.1}, {"member": "HO₂⁻, as an oxidant", "note": "Oxidation in several steps.", "ωB97M-V": 69.1, "PBE0-D3(BJ)": 59.2, "r²SCAN-D4": 49.0, "LC-ωPBE-D3(BJ)": 100.0, "ωB97M-V in C-PCM": 54.6}], "agreement": {"margin": 4.0, "all methods": {"on_each_member's_sign": {"agree": 7, "disagree": 0}, "on_each_pair's_order": {"agree": 11, "disagree": 7, "too_close_to_tell": 3}}, "PBE0-D3(BJ) against ωB97M-V": {"on_each_member's_sign": {"agree": 7, "disagree": 0}, "on_each_pair's_order": {"agree": 16, "disagree": 0, "too_close_to_tell": 5}, "mean_difference": -0.429, "mean_absolute_difference_as_percent_of_the_mean_size": 8.3, "mean_absolute_difference_in_changes_between_members_as_percent_of_their_mean_size": 46.5}, "r²SCAN-D4 against ωB97M-V": {"on_each_member's_sign": {"agree": 7, "disagree": 0}, "on_each_pair's_order": {"agree": 13, "disagree": 5, "too_close_to_tell": 3}, "mean_difference": -10.1, "mean_absolute_difference_as_percent_of_the_mean_size": 13.6, "mean_absolute_difference_in_changes_between_members_as_percent_of_their_mean_size": 76.9}, "LC-ωPBE-D3(BJ) against ωB97M-V": {"on_each_member's_sign": {"agree": 7, "disagree": 0}, "on_each_pair's_order": {"agree": 18, "disagree": 0, "too_close_to_tell": 3}, "mean_difference": 20.8, "mean_absolute_difference_as_percent_of_the_mean_size": 23.4, "mean_absolute_difference_in_changes_between_members_as_percent_of_their_mean_size": 25.2}, "ωB97M-V in C-PCM against ωB97M-V": {"on_each_member's_sign": {"agree": 7, "disagree": 0}, "on_each_pair's_order": {"agree": 18, "disagree": 2, "too_close_to_tell": 1}, "mean_difference": -0.943, "mean_absolute_difference_as_percent_of_the_mean_size": 13.0, "mean_absolute_difference_in_changes_between_members_as_percent_of_their_mean_size": 64.7}}}, {"quantity": "the path's highest free energy above the separate reactants at 25 °C, in kJ/mol", "methods_and_checks": ["Each cluster is a free molecule, whose name gives the bond that breaks after a dash, or as atoms 1 and 2 of its SMILES, and one step's rate isn't a film's etch rate. The functionals' values are def2-TZVPD single points by PySCF 2.15.1, in SMD water unless another continuum is named, on B3LYP-D4's structures, which a learned potential proposed, and with B3LYP-D4's vibrations. Any CCSD(T) is Psi4 1.11's DLPNO, with MP2's correction to the basis limit and ωB97M-V's solvation. The separate reactants are the cluster alone, and the etchant with its waters, each at 1 mol/L but for water, which is pure. Every method's barrier is along the path whose top is the lowest found by ωB97M-V, though it may start from a minimum beside that path, and every method's highest free energy is on that same path, which needn't be the lowest by the other methods. These calculations missed their check against measurements. ωB97M-V's barriers are 13 kJ/mol (17%) off on average for molecules in water, and order 49 of 53 clearly different pairs rightly, but its differences are about as far off as the measured ones are large. Against films' etch rates it's 27 kJ/mol (30%) off for Si, Ge and their compounds, and 44 (54%) too low for metals' oxides. It orders only 24 of 35 clear pairs of films rightly, and wrongly makes nitride faster than silica in dilute HF, and Ge slower than Si in H₂O₂.", {"for": ["OH⁻"], "about": "Water's own path also runs in such a bath, so a barrier above water's doesn't mean that this etchant slows the step."}, {"for": ["H₂O₂, as an oxidant", "HO₂⁻, as an oxidant"], "about": "In our oxidations by peroxides, ωB97M-V is on average 14 kJ/mol (about 12% of the barrier) above CCSD(T) at 100 highest saddles whose O–O is over 1.7 Å, by up to 49, but on average level with it at 292 shorter ones. So a barrier with a long O–O is probably too high, and its choice between two mechanisms with unlike O–O lengths is unreliable."}, {"for": ["H₂O₂, as an oxidant", "HO₂⁻, as an oxidant"], "about": "The products' complex is the lowest oxidised form that was found, which may lie further steps beyond the last saddle."}], "members": [{"member": "water", "ωB97M-V": 102.1, "PBE0-D3(BJ)": 100.3, "r²SCAN-D4": 97.3, "LC-ωPBE-D3(BJ)": 115.4, "ωB97M-V in C-PCM": 112.9}, {"member": "OH⁻", "ωB97M-V": 61.6, "PBE0-D3(BJ)": 62.4, "r²SCAN-D4": 58.4, "LC-ωPBE-D3(BJ)": 79.6, "ωB97M-V in C-PCM": 50.3}, {"member": "HF", "ωB97M-V": 87.2, "PBE0-D3(BJ)": 98.3, "r²SCAN-D4": 90.8, "LC-ωPBE-D3(BJ)": 110.6, "ωB97M-V in C-PCM": 103.1}, {"member": "F⁻", "ωB97M-V": 92.6, "PBE0-D3(BJ)": 98.4, "r²SCAN-D4": 90.1, "LC-ωPBE-D3(BJ)": 114.2, "ωB97M-V in C-PCM": 74.5}, {"member": "HF₂⁻", "ωB97M-V": 86.7, "PBE0-D3(BJ)": 93.5, "r²SCAN-D4": 90.2, "LC-ωPBE-D3(BJ)": 106.0, "ωB97M-V in C-PCM": 92.0}, {"member": "H₂O₂, as an oxidant", "ωB97M-V": 124.8, "PBE0-D3(BJ)": 109.0, "r²SCAN-D4": 77.9, "LC-ωPBE-D3(BJ)": 144.2, "ωB97M-V in C-PCM": 130.1}, {"member": "HO₂⁻, as an oxidant", "ωB97M-V": 69.1, "PBE0-D3(BJ)": 59.2, "r²SCAN-D4": 49.0, "LC-ωPBE-D3(BJ)": 100.0, "ωB97M-V in C-PCM": 54.6}], "agreement": {"margin": 4.0, "all methods": {"on_each_member's_sign": {"agree": 7, "disagree": 0}, "on_each_pair's_order": {"agree": 11, "disagree": 7, "too_close_to_tell": 3}}, "PBE0-D3(BJ) against ωB97M-V": {"on_each_member's_sign": {"agree": 7, "disagree": 0}, "on_each_pair's_order": {"agree": 16, "disagree": 0, "too_close_to_tell": 5}, "mean_difference": -0.429, "mean_absolute_difference_as_percent_of_the_mean_size": 8.3, "mean_absolute_difference_in_changes_between_members_as_percent_of_their_mean_size": 46.5}, "r²SCAN-D4 against ωB97M-V": {"on_each_member's_sign": {"agree": 7, "disagree": 0}, "on_each_pair's_order": {"agree": 13, "disagree": 5, "too_close_to_tell": 3}, "mean_difference": -10.1, "mean_absolute_difference_as_percent_of_the_mean_size": 13.6, "mean_absolute_difference_in_changes_between_members_as_percent_of_their_mean_size": 76.9}, "LC-ωPBE-D3(BJ) against ωB97M-V": {"on_each_member's_sign": {"agree": 7, "disagree": 0}, "on_each_pair's_order": {"agree": 18, "disagree": 0, "too_close_to_tell": 3}, "mean_difference": 20.8, "mean_absolute_difference_as_percent_of_the_mean_size": 23.4, "mean_absolute_difference_in_changes_between_members_as_percent_of_their_mean_size": 25.2}, "ωB97M-V in C-PCM against ωB97M-V": {"on_each_member's_sign": {"agree": 7, "disagree": 0}, "on_each_pair's_order": {"agree": 18, "disagree": 2, "too_close_to_tell": 1}, "mean_difference": -0.943, "mean_absolute_difference_as_percent_of_the_mean_size": 13.0, "mean_absolute_difference_in_changes_between_members_as_percent_of_their_mean_size": 64.7}}}, {"quantity": "the free energy of the whole reaction with the neutral reagent, between separate molecules with no explicit water at 25 °C, in kJ/mol", "methods_and_checks": ["Each cluster is a free molecule, whose name gives the bond that breaks after a dash, or as atoms 1 and 2 of its SMILES, and one step's rate isn't a film's etch rate. The functionals' values are def2-TZVPD single points by PySCF 2.15.1, in SMD water unless another continuum is named, on B3LYP-D4's structures, which a learned potential proposed, and with B3LYP-D4's vibrations. Any CCSD(T) is Psi4 1.11's DLPNO, with MP2's correction to the basis limit and ωB97M-V's solvation. The separate reactants are the cluster alone, and the etchant with its waters, each at 1 mol/L but for water, which is pure.", "Against eight measured equilibria, ωB97M-V's net reactions are 28 kJ/mol (109%) too favourable for the four in which HF replaces a borate's OH, and 6 (47%) off on average for the rest.", {"for": ["HF"], "about": "Against the NBS tables (Wagman et al., J. Phys. Chem. Ref. Data 11, Suppl. 2, 1982), ωB97M-V in SMD hydrates a lone HF 14 kJ/mol (43%) too weakly, and a water 4 kJ/mol (16%) too strongly, which by itself makes the side with HF too high."}], "members": [{"member": "water", "ωB97M-V": -59.7, "PBE0-D3(BJ)": -43.1, "r²SCAN-D4": -55.2, "LC-ωPBE-D3(BJ)": -50.8, "CCSD(T)": -54.7, "ωB97M-V in C-PCM": -63.8}, {"member": "HF", "ωB97M-V": -91.7, "PBE0-D3(BJ)": -72.5, "r²SCAN-D4": -87.4, "LC-ωPBE-D3(BJ)": -81.4, "CCSD(T)": -86.2, "ωB97M-V in C-PCM": -91.9}, {"member": "H₂O₂, as an oxidant", "ωB97M-V": -418.2, "PBE0-D3(BJ)": -396.6, "r²SCAN-D4": -407.6, "LC-ωPBE-D3(BJ)": -411.7, "CCSD(T)": -424.5, "ωB97M-V in C-PCM": -415.4}], "agreement": {"margin": 4.0, "all methods": {"on_each_member's_sign": {"agree": 3, "disagree": 0}, "on_each_pair's_order": {"agree": 3, "disagree": 0}}, "PBE0-D3(BJ) against ωB97M-V": {"on_each_member's_sign": {"agree": 3, "disagree": 0}, "on_each_pair's_order": {"agree": 3, "disagree": 0}, "mean_difference": 19.1, "mean_absolute_difference_as_percent_of_the_mean_size": 10.1, "mean_absolute_difference_in_changes_between_members_as_percent_of_their_mean_size": 1.4}, "r²SCAN-D4 against ωB97M-V": {"on_each_member's_sign": {"agree": 3, "disagree": 0}, "on_each_pair's_order": {"agree": 3, "disagree": 0}, "mean_difference": 6.47, "mean_absolute_difference_as_percent_of_the_mean_size": 3.4, "mean_absolute_difference_in_changes_between_members_as_percent_of_their_mean_size": 1.8}, "LC-ωPBE-D3(BJ) against ωB97M-V": {"on_each_member's_sign": {"agree": 3, "disagree": 0}, "on_each_pair's_order": {"agree": 3, "disagree": 0}, "mean_difference": 8.57, "mean_absolute_difference_as_percent_of_the_mean_size": 4.5, "mean_absolute_difference_in_changes_between_members_as_percent_of_their_mean_size": 1.1}, "CCSD(T) against ωB97M-V": {"on_each_member's_sign": {"agree": 3, "disagree": 0}, "on_each_pair's_order": {"agree": 3, "disagree": 0}, "mean_difference": 1.4, "mean_absolute_difference_as_percent_of_the_mean_size": 2.9, "mean_absolute_difference_in_changes_between_members_as_percent_of_their_mean_size": 3.3}, "ωB97M-V in C-PCM against ωB97M-V": {"on_each_member's_sign": {"agree": 3, "disagree": 0}, "on_each_pair's_order": {"agree": 3, "disagree": 0}, "mean_difference": -0.5, "mean_absolute_difference_as_percent_of_the_mean_size": 1.2, "mean_absolute_difference_in_changes_between_members_as_percent_of_their_mean_size": 1.9}}}]}